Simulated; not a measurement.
{"formula": "ZrC", "space_group": "Fm-3m", "property": "sound speeds, the Debye temperature, and rough estimates of the thermal conductivity", "method": {"name": "Christoffel's equation for sound, starting from the crystal as relaxed in LDA", "program": "dft", "run_in": "LDA", "by_quantity": ["Debye temperature, longitudinal speed of sound, transverse speed of sound: LDA, from the elastic constants"], "in_general": "The elastic constants, from strained cells in the ground state's own method, give the speeds and the Debye temperature. Cahill's model gives the conductivity of a glass, and Slack's formula a rough one for the crystal, with no scattering calculated and the anharmonicity guessed from Poisson's ratio. In our test on 51 measured crystals, with r²SCAN's elastic constants, Slack's was typically off by a factor of 2.6, either way. The ground state's own program gives the stresses. Our own scripts fit the elastic constants to them, and apply the published formulas."}, "values": {"longitudinal_sound_speed_of_a_polycrystal_in_km/s": 8.39, "shear_sound_speed_of_a_polycrystal_in_km/s": 5.07, "Debye_mean_of_the_sound_speeds_in_km/s": 5.6, "highest_sound_speed_in_any_direction_in_km/s": 8.74, "lowest_sound_speed_in_any_direction_in_km/s": 4.81, "acoustic_impedance_of_a_polycrystal_in_MRayl": 57.6, "Debye_temperature_from_the_elastic_constants_in_K": 718, "least_lattice_thermal_conductivity_at_300_K_by_Cahill's_model_in_W/(m_K)": 1.42, "lattice_thermal_conductivity_at_300_K_by_Slack's_formula_in_W/(m_K)": null}, "structure": {"cell": {"a": 4.642}, "sites": [["Zr", "4a", 0, 0, 0], ["C", "4b", 0.5, 0.5, 0.5]], "relaxed_in": "LDA", "starting_structure": "a measured one from the Crystallography Open Database"}, "notes_on_the_results": {"notes": ["Sound, from the elastic constants by the DFT code's LDA: in a polycrystal 8.39 km/s lengthwise and 5.07 in shear, from a bulk modulus of 248 GPa, a shear modulus of 177 GPa and a density of 6.86 g/cm³. Its acoustic impedance is 57.6 MRayl.", "The three waves' speeds in km/s are 8.74, 4.81 and 4.81 along a. Over all directions they range from 4.81 to 8.74.", "Debye temperature: 718 K, from a mean speed of 5.60 km/s, which is over the single crystal's directions and weights the slowest waves most.", "Cahill's model gives 1.42 W/(m K) at 300 K for the conductivity that its lattice would have as a glass, which is roughly the least that it could have.", "In LDA it is a metal, whose electrons carry and scatter heat, so Slack's estimate is left out."]}, "run_times": {"this_calculation": ["LDA relaxation in a fixed cell for the elastic constants, 2 runs (2 atoms, 25×25×25 k-mesh, 1 step): 2 to 3 s each on 16 vCPUs (Intel Xeon)."]}}